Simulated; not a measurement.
{"material": "amorphous As₄₃S₅₇", "nominal_atomic_percent": {"As": 43.0, "S": 57.0}, "how_its_cells_were_made": "A learned potential (a NEP) cooled 6 melts of about 100 atoms (starting temperature 1200 K) at 0.7 K/ps, under 0.3 GPa, and another, PET-MAD, annealed them. VASP, in r²SCAN+rVV10 without spin, then relaxed each glass's atoms and volume at 0 K. The melts were cooled under a load, which was chosen to bring six trial glasses near their measured densities. So fast a quench leaves more disorder than a real glass has, and the composition may really crystallise or unmix.", "cells": 6, "density": {"method": "The volume that VASP's r²SCAN+rVV10 gave after the learned potential's quench.", "known_error": "It was about 4% under the measured density in 32 chalcogenide glasses and films.", "g_per_cm3": 3.12}, "thermal_conductivity": {"method": "Calculated by the harmonic theory of Allen and Feldman, in r²SCAN+rVV10 without spin, by our plane-wave PAW DFT code. That relaxed each cell's atoms again at its volume, to 0.003 eV/Å, and found its force constants by perturbation theory, at 300 eV and Γ. They were interpolated to 4×4×4 wavevectors, with the long-ranged forces of the Born charges. A mode's diffusivity sums its couplings to the others by the heat flux, and we gave that sum's delta function a Gaussian's standard deviation of 0.53 to 0.58 meV, which is four spacings of the lower half of the modes. The modes have Bose–Einstein statistics, and the structure is frozen at every temperature. Anharmonicity, the long free paths of sound waves, any electrons' heat and a film's interfaces are left out.", "known_error": "It usually reads low, and it failed its check on changes. For about 35 chalcogenide glasses and films at room temperature, it gave a median of about 0.75 of the measured value, and 0.6 to 1.15 for eight in ten. Most bulk selenides read about 0.7, as did Ge₂Sb₂Te₅, the best-measured film, while one laboratory's films and two Te-rich glasses mostly read high. It followed the changes among bulk Ge–Ga–Se glasses, but among like tellurides it did worse than assuming none. Other temperatures are unchecked, and many such glasses soften or crystallise below 600 K.", "numerical_tests": "In tests on about ten chalcogenide cells, another k-point moved the value at 300 K by up to 4%, and the recommended 500 eV by about 1% at most. Leaving out the Born charges' forces lowered it by 2 to 6%. VASP's force constants, with our own sum, gave 7% more in one cell. Twice the atoms moved GeSe₂'s by −1 ± 3%.", "cautions": ["Some of these results are doubtful; see the notes after them."], "at_300_k_w_per_m_k": 0.187, "its_standard_error_over_the_cells": 0.004, "by_cell_at_300_k_w_per_m_k": {"1": 0.191, "2": 0.202, "3": 0.175, "4": 0.187, "5": 0.189, "6": 0.178}, "thermal_diffusivity_at_300_k_mm2_per_s": 0.134, "by_temperature_w_per_m_k": {"100 K": 0.151, "150 K": 0.169, "200 K": 0.178, "250 K": 0.184, "300 K": 0.187, "400 K": 0.191, "500 K": 0.192, "600 K": 0.193}, "notes_on_the_results": {"cautions": ["In cell 5, some interpolated modes away from Γ are imaginary, and are left out."]}}, "minimum_thermal_conductivity": {"method": "Cahill and Pohl's formula, for comparison, with the speeds of sound from Voigt's averages of VASP's r²SCAN+rVV10 elastic constants. For those a learned potential proposed how the ions follow a strain.", "known_error": "It reads high. For about 35 chalcogenides, the value at 300 K was a median 1.3 times the measured one, and 1.1 to 2.1 for eight in ten. Such cells' Young's moduli average about 14% under the measured ones, so the speeds are probably a little low.", "longitudinal_and_transverse_speeds_km_per_s": [2.47, 1.34], "at_300_k_w_per_m_k": 0.31, "at_high_temperature_w_per_m_k": 0.32}, "thermodynamics": {"method": "Our harmonic sums over the same r²SCAN+rVV10 modes of our DFT code, at constant volume.", "known_error": "They weren't checked against measurements. They leave out anharmonicity, expansion, the glass transition and the configurational entropy.", "heat_capacity_j_per_g_k": {"100 K": 0.278, "150 K": 0.356, "200 K": 0.403, "250 K": 0.431, "300 K": 0.448, "400 K": 0.467, "500 K": 0.476, "600 K": 0.481}, "vibrational_entropy_at_300_k_j_per_k_and_mole_of_atoms": 34.3, "zero_point_energy_mev_per_atom": 36.9}, "vibrations": {"method": "Our sums over the same harmonic r²SCAN+rVV10 modes and Allen–Feldman diffusivities of our DFT code, with the cells pooled. A participation ratio is 1 where all atoms share a mode's energy equally.", "known_error": "They weren't checked against measurements. In four cells of various glasses, VASP's wavenumbers agreed within about 5 cm⁻¹ (root mean square). So small a cell describes the lowest band poorly, and overstates a localised mode's participation ratio.", "columns": ["per cent of the modes", "their mean diffusivity in mm²/s", "per cent of the conductivity at 300 K", "their mean participation ratio at Γ", "per cent of the infrared intensity at Γ, by the Born charges of every cell"], "by_wavenumber_per_cm": {"0 to 50": [11.8, 0.365, 35.4, 0.47, 0.4], "50 to 100": [17.5, 0.201, 28.8, 0.45, 1.6], "100 to 150": [15.3, 0.122, 15.0, 0.37, 3.2], "150 to 200": [12.9, 0.05, 5.1, 0.22, 3.8], "200 to 250": [4.3, 0.01, 0.3, 0.07, 2.8], "250 to 300": [5.6, 0.073, 2.9, 0.13, 39.0], "300 to 350": [14.9, 0.078, 7.9, 0.24, 35.0], "350 to 400": [16.9, 0.043, 4.7, 0.19, 13.5], "400 to 450": [0.5, 0.011, 0.0, 0.06, 0.4], "450 to 500": [0.2, 0.001, 0.0, 0.02, 0.3], "500 to 550": [0.1, 0.0, 0.0, 0.02, 0.0]}}, "dielectric_response": {"method": "Perturbation theory in r²SCAN+rVV10 by our DFT code, on one shifted k-point, with the ions' part from the harmonic modes at Γ. One soft mode can dominate that part in a cell, so these are medians over every cell.", "known_error": "These weren't checked against measurements, and defect levels in a quenched cell's gap can inflate them. In 99 chalcogenide cells the electronic constant was a median 6% above that of a method in VASP, and the static one 9%.", "electronic_dielectric_constant": 6.2, "static_dielectric_constant": 8.85, "mean_born_charges_e": {"As": 1.71, "S": -1.28}}, "run_times": ["r²SCAN+rVV10 relaxation, perturbation theory with a field and Allen–Feldman sums in our DFT code, 6 runs (98 to 102 atoms): 560 to 801 s each on 16 vCPUs (AMD EPYC)."]}